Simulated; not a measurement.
{"material": "amorphous Si₆₉Mg₂₃B₈ oxynitride with 5% N", "family": "silicate glasses and oxynitrides", "design": {"base": "Si", "second": "B", "second_percent": 8, "third": "Mg", "third_percent": 23, "fourth": null, "fourth_percent": 0, "nitrogen": 5}, "nominal_atomic_percent": {"B": 2.98, "Mg": 8.56, "N": 3.14, "O": 59.66, "Si": 25.67}, "method": "The learned potential PET-MAD-S 1.6 cooled 6 melts of about 99 atoms (starting temperature 3800 to 4300 K) at 110 to 120 K/ps, with its pressure corrected to DFT's, to 45% of their starting temperature, and then to 300 K in a few ps. r²SCAN+rVV10 then relaxed each glass's atoms and volume at 0 K. Springs kept the hot anions from pairing. So fast a quench leaves more disorder than a real glass has, and the composition may really crystallise or unmix. VASP then calculated the cells in r²SCAN+rVV10 at one k-point, without spin. A cell counts as relaxed if no force is over 0.15 eV/Å. A learned potential proposes how the ions follow a strain or a field, and directions in which it slides are pinned. That can leave one cell's modulus a fifth too high. The moduli are Voigt's averages, an upper bound. Neighbours are counted within 1.32 times the cation's usual distance to its three nearest anions, and their means are over the cations. The mean bond length averages each kind of bond's median. The formation energy is from the elements' crystals and molecules, whose runs had their own cutoff and k-meshes, with no correction. The electrons' responses are plain r²SCAN's. The spectrum is of independent electrons on a finer mesh, with the empty bands raised by HSE06's shift. Tauc's line is fitted where α is 30,000 to 200,000 per cm, and no gap is given where it ends well below the cells' lowest transitions. The index is at 633 nm, from ε∞ in a finite field, with that spectrum's dispersion.", "check_against_measurements": {"summary": "Against measurements on dense films and bulk glasses of oxides and oxynitrides, this method's mean error, and its root-mean-square error in a change, were: density 1% low and 5% (45 cases); Young's modulus 18% low and 21% (29 cases); index 1% high and 3% (34 cases); dielectric constant κ 3% low and 37% (76 cases); Tauc gap 13% low and 23% (31 cases, and 1 with no value). Over amorphous materials of all sorts, they were 1% high and 2% for 50 bond lengths, and 1% high and 13% for 53 coordination numbers. No formation energy or thermal conductivity was compared.", "properties": {"density": {"bar": "met", "least_change_taken_as_resolved": "12%"}, "Young's modulus": {"bar": "missed, with an error in a change of 21% (23% among films), against a bar of 11% and 64% for predicting no change", "least_change_taken_as_resolved": "26%"}, "refractive index": {"bar": "missed, with an error in a change of 4.1% among films, against a bar of 3.5% and 19% for predicting no change", "least_change_taken_as_resolved": "7%"}, "dielectric constant κ": {"bar": "missed, with an error in a change of 37% (45% among films), against a bar of 15% and 90% for predicting no change", "least_change_taken_as_resolved": "57%"}, "Tauc gap": {"bar": "missed, with an error in a change of 23%, against a bar of 9% and 39% for predicting no change", "least_change_taken_as_resolved": "26%"}, "mean bond length": {"bar": "missed, with an error in a change of 2.7% among films, against a bar of 2% and 22% for predicting no change", "least_change_taken_as_resolved": "4%"}, "mean coordination number": {"bar": "missed, with an error in a change of 13% (15% among films), against a bar of 10% and 69% for predicting no change", "least_change_taken_as_resolved": "17%"}}}, "density_g_per_cm3": {"mean": 2.448, "standard_error": 0.045, "cells": 6}, "youngs_modulus_gpa": {"mean": 74.541, "standard_error": 3.436, "cells": 6}, "refractive_index": {"mean": 1.543, "standard_error": 0.014, "cells": 4}, "static_dielectric_constant": {"mean": 5.425, "standard_error": 0.189, "cells": 4}, "tauc_gap_ev": {"mean": 6.265, "standard_error": 0.049, "cells": 4}, "mean_coordination": {"mean": 4.05, "standard_error": 0.025, "cells": 6}, "mean_bond_length_angstrom": {"mean": 1.716, "standard_error": 0.004, "cells": 6}, "formation_energy_ev_per_atom": {"mean": -2.815, "standard_error": 0.012, "cells": 6}, "reuss_lower_bound_on_youngs_modulus_gpa": 63.938, "neighbours": {"B": {"N": {"number": 0.333, "median_distance_angstrom": 1.43}, "O": {"number": 2.722, "median_distance_angstrom": 1.371}}, "Mg": {"N": {"number": 0.157, "median_distance_angstrom": 2.137}, "O": {"number": 4.333, "median_distance_angstrom": 2.024}}, "N": {"B": {"number": 0.333, "median_distance_angstrom": 1.43}, "Mg": {"number": 0.444, "median_distance_angstrom": 2.137}, "Si": {"number": 2.222, "median_distance_angstrom": 1.709}}, "O": {"B": {"number": 0.138, "median_distance_angstrom": 1.371}, "Mg": {"number": 0.623, "median_distance_angstrom": 2.024}, "Si": {"number": 1.608, "median_distance_angstrom": 1.625}}, "Si": {"N": {"number": 0.263, "median_distance_angstrom": 1.709}, "O": {"number": 3.757, "median_distance_angstrom": 1.625}}}, "spectrum": {"note": "Near and below the gap it includes the defect states that so fast a quench leaves.", "photon_energy_ev": [5.3, 5.8, 6.3, 6.8, 7.3, 7.8, 8.3, 8.8, 9.3], "epsilon_2": [0.007, 0.022, 0.039, 0.105, 0.165, 0.284, 0.446, 0.668, 0.941]}, "notes_on_the_results": {"remarks": ["HSE06's highest filled and lowest empty levels at Γ, which may be a defect's, lie 5.17, 5.34, 4.91, 4.56 eV apart in the cells. It puts the six levels on each side of the gap 1.08 eV further apart, on average, than r²SCAN does.", "Tauc's line is fitted to the cells' mean r²SCAN spectrum of independent electrons, raised by that much, where α is 30,000 to 200,000 cm⁻¹. α first reaches 10,000 cm⁻¹ at 6.45 eV and 100,000 cm⁻¹ at 8.25 eV.", "The cells' own indices are 1.565, 1.568, 1.515, 1.522, and those cells' mean density is 2.456 g/cm³."]}, "run_times": ["melt and quench on the learned potential PET-MAD-S 1.6 (with VASP's single points, to correct its pressure), 6 runs (97 to 102 atoms): 2,776 to 3,602 s each on 4 vCPUs (Intel Xeon).", "r²SCAN+rVV10 relaxation in VASP, 6 runs (97 to 102 atoms): 209 to 412 s each on 16 vCPUs (AMD EPYC, Intel Xeon).", "r²SCAN response to a field in VASP, 4 runs (97 to 102 atoms): 581 to 1,886 s each on 16 vCPUs (AMD EPYC, Intel Xeon).", "r²SCAN+rVV10 force constants in VASP, 4 runs (97 to 102 atoms): 391 to 982 s each on 16 vCPUs (AMD EPYC, Intel Xeon).", "r²SCAN+rVV10 elastic constants in VASP, 6 runs (97 to 102 atoms): 545 to 1,047 s each on 16 vCPUs (AMD EPYC, Intel Xeon).", "HSE06 levels in VASP, 4 runs (97 to 102 atoms): 104 to 149 s each on 16 vCPUs (AMD EPYC, Intel Xeon).", "r²SCAN optical spectrum in VASP, 4 runs (97 to 102 atoms): 282 to 427 s each on 16 vCPUs (AMD EPYC, Intel Xeon)."]}